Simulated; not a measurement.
{"formula": "C12H12Cl3FN4O3S", "space_group": "P1", "property": "band gap", "method": {"name": "HSE06, without phonons or spin–orbit coupling, but for the values that name the coupling", "program": "dft", "known_error": "In our tests on crystals of molecules or rare-gas atoms, HSE06's gap was 2 to 4.6 eV narrower than our G₀W₀'s and 3.8 narrower than one measured band gap, though 0.3 above one edge of absorption."}, "notes": ["Coordinates of k are in the reciprocal axes of the conventional cell."], "structure": {"cell": {"a": 7.49, "b": 8.109, "c": 13.691, "alpha": 73.94, "beta": 88.45, "gamma": 90.67}, "sites": [["C", "1a", 0, 0, 0], ["C", "1a", 0.0052, 0.4585, 0.8247], ["C", "1a", 0.0264, 0.3754, 0.1951], ["C", "1a", 0.0528, 0.1402, 0.9137], ["C", "1a", 0.1424, 0.0142, 0.7722], ["C", "1a", 0.1841, 0.1165, 0.8364], ["C", "1a", 0.2669, -0.0022, 0.6978], ["C", "1a", 0.2882, 0.7096, 0.2521], ["C", "1a", 0.3505, 0.1996, 0.8253], ["C", "1a", 0.3783, 0.4401, 0.5055], ["C", "1a", 0.4334, 0.0788, 0.6876], ["C", "1a", 0.4372, 0.5494, 0.5604], ["C", "1a", 0.4725, 0.1795, 0.7516], ["C", "1a", 0.493, 0.3908, 0.4368], ["C", "1a", 0.5518, 0.8291, 0.9745], ["C", "1a", 0.6113, 0.6127, 0.544], ["C", "1a", 0.668, 0.4573, 0.4201], ["C", "1a", 0.7256, 0.5703, 0.4738], ["C", "1a", 0.7914, 0.4182, 0.3436], ["C", "1a", 0.8064, 0.1703, 0.0599], ["C", "1a", 0.8376, 0.5521, 0.2527], ["C", "1a", 0.8449, 0.1055, 0.4401], ["C", "1a", 0.8725, 0.2646, 0.3537], ["C", "1a", 0.9711, 0.2929, 0.906], ["H", "1a", 0.0629, 0.1331, 0.2933], ["H", "1a", 0.0228, 0.7434, 0.0709], ["H", "1a", 0.1168, 0.5285, 0.846], ["H", "1a", 0.1558, 0.8175, 0.9627], ["H", "1a", 0.1597, 0.7084, 0.2175], ["H", "1a", 0.1869, 0.4478, 0.0688], ["H", "1a", 0.2078, 0.2334, 0.1396], ["H", "1a", 0.2822, 0.6268, 0.3297], ["H", "1a", 0.3922, 0.6687, 0.2071], ["H", "1a", 0.3488, 0.581, 0.616], ["H", "1a", 0.3841, 0.2798, 0.874], ["H", "1a", 0.4664, 0.8772, 0.026], ["H", "1a", 0.529, 0.0657, 0.6297], ["H", "1a", 0.5361, 0.9039, 0.896], ["H", "1a", 0.6246, 0.3087, 0.1165], ["H", "1a", 0.641, 0.0923, 0.1845], ["H", "1a", 0.6909, 0.8322, 0.9948], ["H", "1a", 0.6826, 0.7376, 0.2872], ["H", "1a", 0.7377, 0.0263, 0.4221], ["H", "1a", 0.7656, 0.4124, 0.9616], ["H", "1a", 0.8093, 0.8059, 0.1757], ["H", "1a", 0.8613, 0.6212, 0.4623], ["H", "1a", 0.886, 0.5369, 0.8163], ["H", "1a", 0.9681, 0.0327, 0.4528], ["O", "1a", 0.1951, 0.958, 0.3259], ["O", "1a", 0.3046, 0.612, 0.9573], ["O", "1a", 0.3174, 0.0315, 0.152], ["O", "1a", 0.5139, 0.9241, 0.2939], ["O", "1a", 0.5221, 0.5165, 0.0899], ["O", "1a", 0.612, 0.5607, 0.9118], ["N", "1a", 0.0664, 0.845, 0.0123], ["N", "1a", 0.1418, 0.347, 0.127], ["N", "1a", 0.69, 0.1949, 0.1287], ["N", "1a", 0.7715, 0.7078, 0.2379], ["N", "1a", 0.8474, 0.3059, 0.9776], ["N", "1a", 0.8816, 0.0188, 0.0714], ["N", "1a", 0.9496, 0.527, 0.18], ["N", "1a", 0.9893, 0.2447, 0.2805], ["S", "1a", 0.3321, 0.9212, 0.2563], ["S", "1a", 0.4935, 0.6137, 0.9844], ["Cl", "1a", 0.1589, 0.3682, 0.5224], ["Cl", "1a", 0.2132, 0.884, 0.6133], ["Cl", "1a", 0.4206, 0.2467, 0.3745], ["Cl", "1a", 0.6789, 0.2808, 0.7387], ["Cl", "1a", 0.691, 0.7416, 0.6155], ["Cl", "1a", 0.936, 0.914, 0.7819], ["F", "1a", 0.0472, 0.4305, 0.7315], ["F", "1a", 0.7968, 0.1458, 0.529]], "relaxed_in": "r²SCAN+rVV10", "starting_structure": "a measured one from the Crystallography Open Database"}, "values": {"band_gap_eV": 4.35, "gap_type": "indirect", "valence_top_at": "zone-boundary point k = (0.5, 0, 0)", "conduction_bottom_at": "Γ", "least_direct_gap_eV": 4.4, "least_direct_gap_at": "zone-boundary point k = (0.5, 0, 0.5)", "band_gap_with_spin_orbit_eV": 4.35}, "ground_state": {"method": "r²SCAN+rVV10", "program": "dft", "energy_above_hull_meV_per_atom": 248, "band_gap_eV": 3.54, "magnetic_order": "none"}, "notes_on_the_results": {"notes": ["Spin–orbit coupling doesn't change the gap in r²SCAN on this structure, and so is taken not to change HSE06's."]}, "run_times": {"this_property": ["HSE06 single point with band energies (72 atoms, 8 k-points, bands at 4 k-points): 1.9 min on 32 vCPUs (Intel Xeon).", "r²SCAN single point, 2 runs (72 atoms): 23 s (12 k-points) and 68 s (60 k-points) on 16 vCPUs (Intel Xeon).", "r²SCAN single point with band energies, 2 runs (72 atoms, 12 k-points): 89 s (bands at 37 k-points) and 93 s (bands at 58 k-points) on 16 vCPUs (Intel Xeon).", "r²SCAN+SOC single point with band energies (72 atoms, 12 k-points, with a search for the band edges over many further k-points): 4.8 min on 16 vCPUs (Intel Xeon).", "Together these used 3.5 vCPU-hours.", "Of these, the runs added for a study of the band edges with spin–orbit coupling (methods run: r²SCAN, r²SCAN+SOC) used 2.5 vCPU-hours.", "A calculation may also rest on runs that weren't added for it."]}}